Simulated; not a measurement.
{"formula": "MoN", "space_group": "P6_3mc", "property": "the elastic constants, and the bulk, shear and Young's moduli, in a hybrid", "method": {"name": "small strains in a hybrid, starting from the crystal as relaxed in r²SCAN0", "program": "dft", "run_in": "r²SCAN0", "as_run": ["There are no elastic constants in r²SCAN0. A strained cell's energy doesn't fit a stress that is linear in the strain, as happens near an instability. That was in r²SCAN at r²SCAN0's lattice, where the cells are first relaxed, so none was run in r²SCAN0."], "in_general": "The crystal is strained slightly along each independent direction, in the hybrid that relaxed it and its own magnetic order. Each cell's atoms are relaxed on a coarse k-mesh, and r²SCAN's change of stress on a fine one corrects for that, except in a magnetic or correlated insulator, or where a strain nearly closes r²SCAN's gap. The moduli are Hill's means at 0 K. The DFT code relaxes the crystal and each strained cell's atoms, and gives the stresses. Our own scripts combine them and fit the constants."}, "structure": {"cell": {"a": 5.728, "c": 5.578}, "sites": [["Mo", "2a", 0, 0, 0], ["Mo", "6c", 0.484, 0.516, 0.0013], ["N", "2b", "1/3", "2/3", 0.7259], ["N", "6c", 0.1666, 0.8334, 0.2572]], "relaxed_in": "r²SCAN0", "starting_structure": "a measured one from the Crystallography Open Database"}, "values": {"bulk_modulus_in_GPa": null, "shear_modulus_in_GPa": null, "Young's_modulus_in_GPa": null}, "notes_on_the_results": {"notes": ["There are no elastic constants in r²SCAN0. A strained cell's energy doesn't fit a stress that is linear in the strain, as happens near an instability. That was in r²SCAN at r²SCAN0's lattice, where the cells are first relaxed, so none was run in r²SCAN0."]}, "run_times": {"this_calculation": ["r²SCAN relaxation in a fixed cell for the elastic constants, 10 runs (16 atoms, 1,100 k-points, spin-polarised): from 83 s (5 steps) to 45 min (18 steps) on 16 vCPUs, summing to 1.7 h."]}}